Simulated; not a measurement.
{"material": "amorphous Si₈₇Ca₁₃ oxynitride with 43% N", "nominal_atomic_percent": {"Ca": 5.12, "N": 26.06, "O": 34.55, "Si": 34.26}, "how_its_cells_were_made": "The learned potential PET-MAD-S 1.6 cooled 6 melts of about 100 atoms (starting temperature 3800 to 4100 K) at 84 to 89 K/ps, with its pressure corrected to DFT's, to 45% of their starting temperature, and then to 300 K in a few ps. VASP, in r²SCAN+rVV10 without spin, then relaxed each glass's atoms and volume at 0 K. Springs kept the hot anions from pairing. So fast a quench leaves more disorder than a real glass has, and the composition may really crystallise or unmix.", "cell": "Number 2 of 6. One cell's values scatter about the glass's.", "atoms_in_the_cell": {"Ca": 5, "N": 26, "O": 34, "Si": 34}, "structure": {"method": "A learned potential's quench, last relaxed in r²SCAN+rVV10 by our DFT code.", "cubic_cell_side_angstrom": 10.909, "positions_angstrom": {"Ca": [[6.92, 10.71, 3.83], [0.79, 8.46, 10.59], [4.8, 4.99, 7.63], [1.9, 3.22, 6.32], [4.09, 7.63, 2.1]], "N": [[1.49, 4.19, 8.31], [5.95, 1.14, 2.02], [4.26, 1.89, 4.06], [1.22, 3.58, 2.77], [9.38, 7.49, 5.63], [8.84, 10.77, 2.34], [10.62, 0.98, 7.44], [7.97, 2.47, 0.76], [2.33, 10.36, 4.49], [6.13, 4.56, 0.31], [3.94, 3.21, 1.44], [1.71, 4.25, 0.16], [6.97, 8.43, 4.47], [10.26, 1.74, 0.34], [6.3, 7.16, 1.72], [10.88, 8.98, 3.35], [8.27, 5.28, 1.42], [6.3, 3.68, 2.91], [8.88, 7.62, 2.73], [7.28, 5.93, 4.39], [3.42, 7.6, 4.41], [7.15, 10.76, 10.63], [1.81, 1.72, 9.66], [10.62, 5.99, 3.48], [2.68, 5.61, 2.62], [0.25, 2.53, 5.04]], "O": [[1.28, 10.72, 0.57], [10.67, 8.97, 7.54], [7.87, 8.78, 8.91], [5.57, 2.1, 10.4], [9.33, 6.79, 8.27], [0.73, 0.82, 2.97], [5.75, 10.05, 8.29], [0.69, 6.57, 7.0], [4.14, 9.51, 6.39], [3.17, 6.32, 7.93], [2.0, 5.2, 4.98], [2.8, 8.78, 0.88], [10.77, 6.21, 0.89], [9.97, 4.29, 10.26], [8.74, 1.85, 6.19], [8.01, 0.17, 8.0], [3.86, 3.78, 9.61], [4.07, 3.11, 6.6], [3.81, 0.83, 7.86], [5.62, 0.86, 6.11], [3.3, 0.36, 2.03], [9.61, 2.44, 2.83], [0.91, 6.38, 9.57], [7.14, 6.51, 9.85], [3.64, 10.77, 10.32], [9.9, 8.82, 0.63], [1.84, 10.22, 8.39], [10.44, 10.81, 5.09], [7.04, 6.93, 7.11], [8.74, 2.52, 8.92], [4.64, 10.0, 3.87], [10.62, 10.62, 9.61], [4.68, 5.15, 4.63], [6.29, 3.4, 5.47]], "Si": [[4.88, 10.72, 7.16], [9.61, 6.13, 2.04], [0.67, 10.42, 3.98], [9.57, 9.27, 2.09], [0.36, 5.21, 10.61], [2.49, 4.09, 1.69], [3.57, 0.33, 3.61], [10.26, 7.45, 7.1], [6.52, 1.14, 0.44], [5.03, 2.33, 5.61], [2.2, 3.44, 9.61], [1.67, 5.86, 8.14], [8.95, 1.41, 7.76], [7.17, 10.23, 9.11], [0.23, 10.41, 8.09], [10.28, 1.37, 5.79], [2.85, 10.36, 0.78], [6.9, 6.1, 0.53], [10.1, 7.58, 4.05], [1.18, 5.12, 3.52], [4.86, 3.46, 10.88], [9.25, 2.84, 10.43], [6.24, 4.6, 4.33], [7.26, 3.9, 1.5], [3.58, 9.14, 4.91], [0.24, 2.34, 3.39], [0.53, 0.84, 10.5], [7.59, 7.25, 5.54], [3.32, 5.97, 4.27], [5.08, 2.44, 2.59], [7.16, 7.31, 3.18], [7.81, 7.25, 8.57], [9.17, 1.36, 1.67], [2.83, 0.46, 9.05]]}}, "density": {"method": "The volume that VASP's r²SCAN+rVV10 gave after the learned potential's quench.", "known_error": "It was 4% from the measured density (root mean square) in 45 oxide glasses and dense films.", "g_per_cm3": 2.64}, "thermal_conductivity": {"method": "Calculated by the harmonic theory of Allen and Feldman, in r²SCAN+rVV10 without spin, by our plane-wave PAW DFT code. That relaxed the cell's atoms again at its volume, to 0.003 eV/Å, and found its force constants by perturbation theory, at 500 eV and Γ. They were interpolated to 4×4×4 wavevectors, with the long-ranged forces of the Born charges. A mode's diffusivity sums its couplings to the others by the heat flux, and we gave that sum's delta function a Gaussian's standard deviation of 1.6 meV, which is four spacings of the lower half of the modes. The modes have Bose–Einstein statistics, and the structure is frozen at every temperature. Anharmonicity, the long free paths of sound waves, any electrons' heat and a film's interfaces are left out.", "known_error": "It usually reads low, and it failed its check on films. For about 55 bulk oxide glasses at room temperature, it gave a median 0.8 of the measured value, and 0.65 to 1.1 for eight in ten. About a quarter of those were measured as diffusivities, which we multiplied by our own heat capacities. For 19 oxide and nitride films the median was 0.8 too, but that range was 0.5 to 1.6, and it predicted the changes between one laboratory's films no better than assuming none. In–Zn and In–Ga–Zn oxides read 0.45 to 0.75, and no oxide of Hf or Zr could be checked. Other temperatures are nearly unchecked, and the cold values can be much lower still, as Si₃N₄'s was at 100 K.", "at_300_k_w_per_m_k": 0.938, "along_x_y_and_z_at_300_k_w_per_m_k": [0.872, 0.963, 0.977], "by_temperature_w_per_m_k": {"100 K": 0.398, "150 K": 0.596, "200 K": 0.744, "250 K": 0.854, "300 K": 0.938, "400 K": 1.05, "500 K": 1.12, "600 K": 1.17}}, "dielectric_response": {"method": "Perturbation theory in r²SCAN+rVV10 by our DFT code, on a shifted 2×2×2 mesh, with the ions' part from the harmonic modes at Γ. One soft mode can dominate that part in a cell.", "known_error": "These weren't themselves checked against measurements. In 356 oxide cells both constants were a median 2% above those of a method in VASP, whose static constant erred by about 25% against measured oxides. That one was 1.6 to 1.8 times too high for five of nine films with much La or Zr, and only 0.4 to 0.6 of the four highest measured constants, those of Nb₂O₅, SrTa₂O₆, LaLuO₃ and a bismuth borate.", "electronic_dielectric_constant": 2.96, "static_dielectric_constant": 6.95, "mean_born_charges_e": {"Ca": 2.38, "N": -2.18, "O": -1.81, "Si": 3.13}}, "run_times": ["r²SCAN+rVV10 relaxation, perturbation theory with a field and Allen–Feldman sums in our DFT code (99 atoms): 370 s on 16 vCPUs (AMD EPYC)."]}